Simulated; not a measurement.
{"formula": "NdZnIn", "space_group": "P6_3/mmc", "property": "Bader charges", "method": {"name": "r²SCAN, with Bader's analysis of the density", "program": "our DFT code", "known_error": "In our tests on ten compounds of lanthanides with 4f in the core, our DFT code's charge on the lanthanide was 0.03 to 0.08 e higher than VASP's, and no other element's differed by more."}, "notes": ["A Bader charge is not an oxidation state: in a salt it's usually smaller, and in an alloy it also counts how the atoms share the space.", "Our own script averages the atoms' charges, and gives any maximum of the density on a bond between two like atoms of a non-metal or metalloid to those atoms.", "Electrons between the atoms, as in an electride, count as an atom's unless the density has a maximum there.", "The remaining notes are on the crystal's structure and ground state.", "Nd is calculated as trivalent, with its 4f electrons held in the core, so their moment and levels are left out. Its PAW file is pslibrary's, regenerated with an added f projector that was set by agreement with VASP."], "caution": "The crystal's structure or ground state is in some doubt; see the notes after the results.", "values": {"mean_charges_e": {"Nd": 1.39, "Zn": -0.49, "In": -0.89}, "mean_basin_volumes_Å3": {"Nd": 22.4, "Zn": 21.3, "In": 29.6}}, "structure": {"cell": {"a": 4.679, "c": 7.74}, "sites": [["Nd", "2a", 0, 0, 0], ["Zn", "2c", "1/3", "2/3", 0.25], ["In", "2d", "1/3", "2/3", 0.75]], "relaxed_in": "r²SCAN", "starting_structure": "a calculated one from the Materials Project"}, "ground_state": {"method": "r²SCAN", "program": "our DFT code", "energy_above_hull_meV_per_atom": 0, "magnetic_order_without_4f_moments": "none"}, "notes_on_the_results": {"notes": ["The remaining notes are on the crystal's structure and ground state.", "Learned potentials relaxed some other structures of this formula and put them higher, and DFT didn't calculate them, so one may still be lower."]}, "run_times": {"this_property": ["Our DFT code, r²SCAN single point with Bader charges (6 atoms, 847 k-points): 16 s on 4 vCPUs (AMD EPYC)."]}}